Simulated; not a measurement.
{"formula": "KPtF6", "space_group": "R-3", "property": "electric field gradients and quadrupole couplings", "method": {"name": "r²SCAN", "program": "dft", "known_error": "In our tests on 74 crystals, none a known magnet or with a U, 83 quadrupole couplings lay typically 10% from the measured ones, but small ones can be far off, and in four salts with nearly degenerate d orbitals Fe's Mössbauer splittings were mostly 1.6 to 3 times too large."}, "notes": ["The gradients are for atoms at rest. Vzz is the tensor's principal value of largest size. A coupling is the size of eQVzz/h, for the isotope's tabulated quadrupole moment Q (Stone, IAEA, INDC(NDS)-0833, 2021).", "Spin–orbit coupling is left out, which can move the gradients at and beside Pt. In our tests it moved some heavy elements' by next to nothing, and Bi's in Bi₂Se₃ by over half.", "The gradients are those of the magnetic state, whose order, uneven filling of the orbitals or slight distortion can give a site a gradient or an asymmetry that the structure's symmetry forbids. Where it makes a site's atoms differ, the largest is given. An NQR line leaves out the hyperfine field of that order, which would split it.", "The remaining notes are on the crystal's structure and ground state.", "The ground state's two gaps alone don't show whether spin–orbit coupling has inverted the bands.", "Without a U, r²SCAN can turn an insulating oxide or halide with moments into a metal.", "The magnetic orders were compared without spin–orbit coupling, which is strong on Pt, and can change which is lowest.", "r²SCAN can give a metal moments that are too large, or that the real one lacks, and can choose the wrong order."], "caution": "Some of these results are doubtful; see the notes after them.", "structure": {"cell": {"a": 7.391, "c": 7.287}, "sites": [["K", "3a", 0, 0, 0], ["Pt", "3b", 0, 0, 0.5], ["F", "18f", 0.0599, 0.2301, 0.6545]], "relaxed_in": "r²SCAN", "starting_structure": "a calculated one from the Materials Cloud three-dimensional crystals database, as copied in the data set Massive Atomic Diversity"}, "values": {"sites": {"K": {"Vzz_1e21_V_per_m2": 0.96, "asymmetry": 0.0, "Vzz_axis": "along c", "isotope": "39K", "quadrupole_coupling_size_MHz": 1.4, "highest_NQR_line_MHz": 0.699}, "Pt": {"Vzz_1e21_V_per_m2": null}, "F": {"Vzz_1e21_V_per_m2": 21.3, "asymmetry": 0.14}}}, "ground_state": {"method": "r²SCAN", "program": "dft", "energy_above_hull_meV_per_atom": 0, "magnetic_order": "ferromagnetic", "kind_of_order_is_decided_in_this_method": false}, "notes_on_the_results": {"notes": ["In 10²¹ V/m², Vzz comes out as −17.8 (asymmetry 0.00) at Pt. That isn't given as a value, since it's what is left of large parts that cancel, on which our codes have disagreed.", "At F, a coarser mesh of k-points may change the gradient by up to a quarter, or by 0.04 × 10²¹ V/m² where it is small.", "The remaining notes are on the crystal's structure and ground state.", "The magnetic order is undecided, since the lowest states are too close to rank with confidence.", "The Pt ions lie on a symmetry axis and, by a rough count from the net moment, may have their d level partly filled. Uniform strains that split it led to no clearly lower state, but no run started from a Jahn–Teller distortion that alternates from ion to ion. So r²SCAN could have missed a gap that needs such a distortion, or an order of the orbitals or charges."]}, "run_times": {"this_property": ["r²SCAN single point with electric field gradients, 2 runs (8 atoms, spin-polarised): 40 s (2,000 k-points) and 63 s (3,993 k-points) on 16 vCPUs (AMD EPYC)."]}}